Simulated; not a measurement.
{"formula": "Ge3As2Se6", "space_group": "R-3m", "property": "surface energy and band edges", "of": {"face": "(0 1 -1 11)", "termination": "Se, with Ge3As2Se4 at 0.31 Å beneath it as cut"}, "method": {"name": "r²SCAN+rVV10 on a slab, with HSE06 for the band edges that are marked so", "program": "dft", "known_error": "In our tests on ten faces, ionisation energies were on average 0.4 eV off in HSE06 and 0.8 in r²SCAN, and up to 1.1 and 1.7 too low (MgO), and seven faces' affinities 0.3 and 0.4 eV off on average, and up to 0.9 and 1.2; the surface energy is untested."}, "notes": ["Layers, chains or molecules can stay where the learned potential left them, with forces under the limit, so the outer atoms' moves are unsure.", "The cut breaks 6.8 Ge–Se (2.75 to 2.79 Å) and 4.6 As–Se (2.63 to 2.84 Å) bonds per nm², for the two new faces together.", "The slab is bare and stoichiometric. A learned potential (PET-OMat) chose its cut and starting positions, from which r²SCAN+rVV10 relaxed it, with its middle held. A reconstruction may have been missed."], "caution": "The crystal's structure or ground state is in some doubt; see the notes after the results.", "values": {"surface_energy_J_per_m2": 0.31, "ionisation_energy_eV": 4.56, "electron_affinity_eV": 4.17, "ionisation_energy_hse06_eV": 4.58, "electron_affinity_hse06_eV": 4.01, "gap_at_face_eV": 0.39, "tensile_surface_stress_averaged_over_directions_N_per_m": -0.5, "outer_atoms_move_out_from_slab_middle_A": {"Se": -0.23}}, "structure": {"cell": {"a": 3.868, "c": 57.085}, "sites": [["Ge", "3a", 0, 0, 0], ["Ge", "6c", 0, 0, 0.2751], ["As", "6c", 0, 0, 0.4504], ["Se", "6c", 0, 0, 0.0863], ["Se", "6c", 0, 0, 0.1919], ["Se", "6c", 0, 0, 0.3621]], "relaxed_in": "r²SCAN+rVV10", "starting_structure": "a calculated one from the Alexandria database", "slab": {"atoms": 66, "thickness_A": 16.9, "surface_cell": {"a": 3.87, "b": 22.73, "gamma": 85.1}}}, "ground_state": {"method": "r²SCAN+rVV10", "program": "dft", "energy_above_hull_meV_per_atom": 112, "magnetic_order": "none"}, "notes_on_the_results": {"notes": ["The remaining notes are on the crystal's structure and ground state.", "In r²SCAN+rVV10, a gap as narrow as this crystal's is often half the real one, or less."]}, "run_times": {"this_property": ["The learned potential PET-OMat, first guess at the structure, which DFT may not use (11 atoms): 9 s on 4 vCPUs (Intel Xeon).", "The learned potential PET-OMat, screening and relaxations of candidate slabs, 3 runs (at most 128 atoms): from 1.8 min (1 face) to 5.6 min (15 faces) on 16 vCPUs (AMD EPYC), summing to 9.3 min.", "r²SCAN+rVV10 relaxation in a fixed cell (11 atoms, 36 k-points, cell with vacuum, 4 steps): 17 s on 4 vCPUs (AMD EPYC).", "r²SCAN+rVV10 relaxation in a fixed cell, 7 runs (cell with vacuum): from 12 s (22 atoms, 36 k-points, 4 steps) to 3.9 min (132 atoms, 6 k-points, 7 steps) on 16 vCPUs (AMD EPYC), summing to 11 min.", "r²SCAN+rVV10 single point, 5 runs (11 atoms): from 7 s (25 k-points, cell with vacuum) to 45 s (128 k-points) on 4 vCPUs, summing to 1.8 min.", "r²SCAN+rVV10 single point, 10 runs: from 11 s (22 atoms, 64 k-points, cell with vacuum) to 3.6 min (132 atoms, 8 k-points, cell with vacuum) on 16 vCPUs (AMD EPYC), summing to 11 min.", "r²SCAN+rVV10 single point with band energies, 4 runs (cell with vacuum): from 14 s (22 atoms, 64 k-points, bands at 16 k-points) to 6.5 min (132 atoms, 8 k-points, bands at 10 k-points) on 16 vCPUs (AMD EPYC), summing to 11 min.", "r²SCAN+rVV10 single point with band energies, 2 runs (11 atoms, bands at 1 k-point): 9 s (64 k-points) and 9 s (100 k-points) on 4 vCPUs (AMD EPYC).", "HSE06 single point with band energies (11 atoms, 64 k-points, bands at 6 k-points): 40 s on 16 vCPUs (AMD EPYC).", "HSE06 single point, 3 runs (cell with vacuum): from 15 s (11 atoms, 25 k-points) to 3.1 min (44 atoms, 5 k-points) on 16 vCPUs (AMD EPYC), summing to 6.2 min.", "Together these used 13 vCPU-hours.", "These runs were for 4 cuts of its faces together."]}}